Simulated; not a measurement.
{"formula": "Al4SiC4", "space_group": "P6_3mc", "property": "Pockels effect", "method": {"name": "r²SCAN perturbation theory for χ⁽²⁾, the Raman tensors, the Born charges and the vibrations at Γ, in a clamped cell at 0 K and at low optical frequency", "program": "The DFT code, with our own scripts for combining those by Veithen, Gonze and Ghosez's formula", "known_error": "In our tests on three crystals whose gaps in r²SCAN are under 1.5 eV, CdSe's r was 0.9 times the measured one, GaAs's 1.4 times, and CuCl's had the wrong sign."}, "notes": ["r is in Voigt's notation, with x along a and z along c. Symmetry gives the entries that aren't listed, and all change sign in the inverted crystal.", "Each largest value is over all polarisations of the light and directions of the field. The field's sense, which isn't given, is the one that makes r positive, and its parts' signs follow that.", "A field E changes the refractive index n by −n³rE/2.", "The remaining notes are on the crystal's structure and ground state.", "The gap in r²SCAN is typically 20 to 30% too narrow, by our tests."], "caution": "The crystal's structure or ground state is in some doubt; see the notes after the results.", "values": {"largest_r_pm_per_V": 1.02, "largest_n3r_pm_per_V": 22.0, "largest_n3r_over_the_permittivity_along_the_field_pm_per_V": 1.36, "of_the_largest_r": {"light_polarised": "along c", "field": "along c", "electrons_part_pm_per_V": 0.66, "ions_part_pm_per_V": 0.35, "clamped_permittivity_along_the_field": 16.2, "vibrations_that_give_most": [{"frequency_cm-1": 536, "part_pm_per_V": 0.68, "kinetic_energy": "69% on Al and 23% on C"}, {"frequency_cm-1": 746, "part_pm_per_V": -0.2, "kinetic_energy": "80% on C and 15% on Si"}, {"frequency_cm-1": 590, "part_pm_per_V": -0.19, "kinetic_energy": "60% on C and 36% on Al"}]}, "r_pm_per_V": {"r33": 1.02, "r13": 0.36, "r51": 0.2}, "electrons_parts_pm_per_V": {"r33": 0.66, "r13": 0.03, "r51": 0.03}, "ions_parts_pm_per_V": {"r33": 0.35, "r13": 0.33, "r51": 0.18}, "refractive_indices_for_light_polarised": {"across c": 2.61, "along c": 2.788}}, "structure": {"cell": {"a": 3.276, "c": 21.687}, "sites": [["Al", "2a", 0, 0, 0], ["Al", "2b", "1/3", "2/3", 0.0849], ["Al", "2b", "1/3", "2/3", 0.3035], ["Al", "2b", "1/3", "2/3", 0.8956], ["Si", "2a", 0, 0, 0.1858], ["C", "2a", 0, 0, 0.1], ["C", "2a", 0, 0, 0.3488], ["C", "2b", "1/3", "2/3", 0.2132], ["C", "2b", "1/3", "2/3", 0.9836]], "relaxed_in": "r²SCAN", "starting_structure": "a measured one from the Crystallography Open Database"}, "ground_state": {"method": "r²SCAN", "program": "dft", "energy_above_hull_meV_per_atom": 51, "magnetic_order": "none"}, "notes_on_the_results": {"notes": ["The electrons' response keeps r²SCAN's own gap, which is about 1.7 eV on its k-mesh, though a mesh can miss the band edges. The cell is clamped, as above its acoustic resonances, so the part that a piezoelectric strain adds is left out.", "The product n³r is largest for about the same light and field as r.", "The ratio of n³r to the clamped permittivity along the field is largest for about the same light and field as r.", "The remaining notes are on the crystal's structure and ground state.", "Learned potentials relaxed some other structures of this formula and put them higher, and DFT didn't calculate them, so one may still be lower."]}, "run_times": {"this_property": ["r²SCAN DFPT Raman tensors and χ⁽²⁾ with their ground state (18 atoms, 98 k-points, 288-point k-mesh for the field's response in a reduced basis): 3.6 min on 16 vCPUs (AMD EPYC).", "r²SCAN DFPT Γ-point phonons, permittivity and Born charges with their ground state (18 atoms, 128 k-points, 128-point k-mesh for the field's response in a reduced basis): 3.4 min on 16 vCPUs (AMD EPYC).", "Together these used 1.9 vCPU-hours."]}}